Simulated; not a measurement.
{"material": "amorphous Be₀.₉Ti₀.₁O₁.₁ on Si", "family": "amorphous insulators on silicon, germanium and other cubic channels", "design": {"channel": "Si", "host": "Be", "guest": "Ti", "share": 0.1, "nitrogen": 0}, "what": "one periodic stack of amorphous Be₀.₉Ti₀.₁O₁.₁ and Si(001), with two interfaces", "formula": "Be68Ti7O98Si88", "method": "A stack is periodic, with two abrupt interfaces on Si(001), and has no native oxide, interlayer, hydrogen or fixed charge. The insulator has just enough extra anions to take the electrons of the faces' cut bonds. The insulator was melted and quenched between the faces by the learned potential PET-MAD, with every mass set to 25 u, under restraints that keep the channel whole, its back bonds free of anions, the anions apart and the film unpolarised. Then r²SCAN relaxed it for up to about eight steps at one k-point, with the channel's inner planes held, and lined up the two sides by the potentials at their atoms. The insulator's edges are medians over 6 cells of the glass alone, which PET-MAD quenched and r²SCAN relaxed. They are from PBE0 with 1/ε∞ of exact exchange, in one snapshot of PET-MAD's zero-point and 300 K vibrations. The channel's edges are HSE06's at r²SCAN's lattice, with the valence edge raised as spin–orbit coupling raises r²SCAN's. The code is our DFT code, but for the channel's lattice and spin–orbit shift and the glass's ε∞, which are VASP's.", "check_against_measurements": {"summary": "This method failed its check, against internal photoemission from one group on 12 channels and photoemission from seven groups on silicon. Between channels, a change in the insulator's conduction edge over the channel's valence edge was 0.68 eV off (root mean square), where 0.5 was allowed and predicting no change gives 0.70. A change of insulator was 0.69 eV off for electrons, against 0.64, and 0.87 for holes, against 0.92. Without silica, both were about twice as far off as predicting no change. Against internal photoemission, the conduction edges of insulators other than silica lay 0.5 eV too low on silicon, on average, and 0.5 eV too high on germanium. Barriers for holes were 0.7 eV too high on average, and Al₂O₃'s and HfO₂'s on silicon 0.9 to 2.3 eV too high. Nine of the alloy channels weren't compared, SiGe among them. The channel's gap, which the barrier for electrons subtracts, is unchecked, as are the density, the permittivity and the bonds.", "properties": {}}, "caveats": ["The potential feels no long-range field, and it sets where the ions near the interface end up, and so the interface's dipole. Melting eight pairs again in r²SCAN moved their mean barriers by up to 0.7 eV, and the standard errors leave that out.", "A stack has a gap if r²SCAN gives it over 0.3 eV at its one k-point. The others are averaged in, and the mean is unsound if they are the majority.", "By our own rule, a cell is partly crystallised if its cations' strongest Bragg peak is over half a perfect crystal's. Glassy ones have 0.15 to 0.4 of it, and some lie between.", "The hybrid's gaps of these glasses can miss those of real films by about 2 eV either way. Silica's is 9.9 eV against a measured 8.9 (Afanas'ev and Stesmans, 2000)."], "this_stack": {"electron_barrier_ev": 1.76, "hole_barrier_ev": 3.8, "r2scan_gap_at_one_k_point_ev": 0.967}, "mean_of_all_stacks": {"electron_barrier_ev": 1.553, "hole_barrier_ev": 4.008, "percent_with_a_gap": 60.0}, "partly_crystallised": false, "strongest_bragg_peak_of_the_cations": 0.185, "mean_atom_of_the_channel_faces": {"bonds_to_insulator_anions": 2.0, "bonds_to_insulator_cations": 0.0, "bonds_along_the_face": 0.0, "share_with_under_four_bonds": 0.0}, "largest_force_left_ev_angstrom": 0.075, "quench_ps": 15.0, "structure_from_learned_potential": {"lattice_angstrom": [[10.88, 0.0, 0.0], [0.0, 10.88, 0.0], [0.0, 0.0, 29.569]], "sites_fractional": [["Si", 0.0155, 0.0185, 0.4527], ["Si", 0.2343, 0.2156, 0.4613], ["Si", 0.0365, 0.5172, 0.4643], ["Si", 0.2312, 0.7374, 0.4611], ["Si", 0.5295, 0.0047, 0.4632], ["Si", 0.7246, 0.2274, 0.4591], ["Si", 0.5129, 0.5206, 0.4579], ["Si", 0.7277, 0.7219, 0.464], ["Si", 0.136, 0.3728, 0.417], ["Si", 0.3791, 0.1106, 0.4172], ["Si", 0.124, 0.8707, 0.4118], ["Si", 0.3728, 0.6309, 0.4141], ["Si", 0.6191, 0.372, 0.4145], ["Si", 0.8693, 0.128, 0.4122], ["Si", 0.6333, 0.8695, 0.4152], ["Si", 0.8785, 0.6169, 0.4198], ["Si", 0.0015, 0.2547, 0.3692], ["Si", 0.2517, 0.9964, 0.368], ["Si", 0.9939, 0.7456, 0.3691], ["Si", 0.2529, 0.4999, 0.3686], ["Si", 0.4947, 0.246, 0.3692], ["Si", 0.7509, 0.9974, 0.3674], ["Si", 0.5007, 0.7526, 0.3684], ["Si", 0.7511, 0.4971, 0.3701], ["Si", 0.125, 0.125, 0.3219], ["Si", 0.375, 0.375, 0.3219], ["Si", 0.125, 0.625, 0.3219], ["Si", 0.375, 0.875, 0.3219], ["Si", 0.625, 0.125, 0.3219], ["Si", 0.875, 0.375, 0.3219], ["Si", 0.625, 0.625, 0.3219], ["Si", 0.875, 0.875, 0.3219], ["Si", 0.0, 0.0, 0.276], ["Si", 0.25, 0.25, 0.276], ["Si", 0.0, 0.5, 0.276], ["Si", 0.25, 0.75, 0.276], ["Si", 0.5, 0.0, 0.276], ["Si", 0.75, 0.25, 0.276], ["Si", 0.5, 0.5, 0.276], ["Si", 0.75, 0.75, 0.276], ["Si", 0.125, 0.375, 0.23], ["Si", 0.375, 0.125, 0.23], ["Si", 0.125, 0.875, 0.23], ["Si", 0.375, 0.625, 0.23], ["Si", 0.625, 0.375, 0.23], ["Si", 0.875, 0.125, 0.23], ["Si", 0.625, 0.875, 0.23], ["Si", 0.875, 0.625, 0.23], ["Si", 0.0, 0.25, 0.184], ["Si", 0.25, 0.0, 0.184], ["Si", 0.0, 0.75, 0.184], ["Si", 0.25, 0.5, 0.184], ["Si", 0.5, 0.25, 0.184], ["Si", 0.75, 0.0, 0.184], ["Si", 0.5, 0.75, 0.184], ["Si", 0.75, 0.5, 0.184], ["Si", 0.125, 0.125, 0.138], ["Si", 0.375, 0.375, 0.138], ["Si", 0.125, 0.625, 0.138], ["Si", 0.375, 0.875, 0.138], ["Si", 0.625, 0.125, 0.138], ["Si", 0.875, 0.375, 0.138], ["Si", 0.625, 0.625, 0.138], ["Si", 0.875, 0.875, 0.138], ["Si", 0.0005, 0.999, 0.0901], ["Si", 0.2507, 0.2495, 0.0954], ["Si", 0.9943, 0.5059, 0.0916], ["Si", 0.2478, 0.7542, 0.0891], ["Si", 0.498, 0.0026, 0.0913], ["Si", 0.7466, 0.2564, 0.0896], ["Si", 0.5027, 0.5046, 0.0915], ["Si", 0.7464, 0.7542, 0.0914], ["Si", 0.1276, 0.3763, 0.0524], ["Si", 0.3714, 0.1304, 0.0475], ["Si", 0.1251, 0.8779, 0.0394], ["Si", 0.3834, 0.6341, 0.0451], ["Si", 0.6287, 0.3909, 0.0417], ["Si", 0.8745, 0.1297, 0.0454], ["Si", 0.6262, 0.8856, 0.0443], ["Si", 0.8704, 0.6327, 0.044], ["Si", 0.0267, 0.2373, 0.0055], ["Si", 0.2329, 0.0337, 0.997], ["Si", 0.9657, 0.7777, 0.996], ["Si", 0.2681, 0.4823, 0.0084], ["Si", 0.4718, 0.2817, 0.005], ["Si", 0.7665, 0.9937, 0.9974], ["Si", 0.5231, 0.7487, 0.9965], ["Si", 0.7346, 0.5402, 0.9908], ["O", 0.4796, 0.8057, 0.9463], ["O", 0.4984, 0.1999, 0.8236], ["Be", 0.7961, 0.1101, 0.5829], ["Be", 0.2916, 0.4521, 0.8299], ["O", 0.4527, 0.3641, 0.5736], ["Be", 0.3888, 0.8354, 0.5384], ["O", 0.6598, 0.4349, 0.8253], ["Be", 0.9924, 0.8422, 0.8198], ["O", 0.4196, 0.4351, 0.8509], ["O", 0.7564, 0.4438, 0.6423], ["O", 0.6966, 0.4319, 0.736], ["O", 0.7924, 0.2934, 0.5005], ["Be", 0.1675, 0.3485, 0.6187], ["Be", 0.5989, 0.2953, 0.9205], ["O", 0.1679, 0.8768, 0.7042], ["O", 0.9829, 0.7142, 0.9461], ["O", 0.689, 0.1066, 0.6936], ["Be", 0.5734, 0.1017, 0.8608], ["Be", 0.4683, 0.4856, 0.8946], ["Be", 0.5177, 0.3702, 0.8203], ["O", 0.8701, 0.8896, 0.9867], ["Be", 0.4803, 0.8701, 0.6813], ["Be", 0.1664, 0.8339, 0.8873], ["Be", 0.2132, 0.171, 0.5576], ["O", 0.627, 0.6457, 0.9801], ["O", 0.0651, 0.1825, 0.7975], ["O", 0.6209, 0.8364, 0.6978], ["Be", 0.2982, 0.6864, 0.8043], ["O", 0.4245, 0.7443, 0.819], ["O", 0.6193, 0.6197, 0.4754], ["O", 0.9306, 0.1127, 0.6006], ["Be", 0.9077, 0.8643, 0.7542], ["O", 0.87, 0.2985, 0.7001], ["Be", 0.3952, 0.3456, 0.5277], ["O", 0.1969, 0.7049, 0.9098], ["Be", 0.2307, 0.0232, 0.8957], ["O", 0.7934, 0.6469, 0.6977], ["Be", 0.1572, 0.4772, 0.7112], ["Ti", 0.8386, 0.1304, 0.7185], ["Be", 0.0516, 0.0659, 0.7672], ["Be", 0.8437, 0.902, 0.5346], ["Ti", 0.9715, 0.3953, 0.9098], ["O", 0.2943, 0.2462, 0.5121], ["Be", 0.3753, 0.0496, 0.7024], ["O", 0.696, 0.012, 0.8483], ["Ti", 0.6538, 0.6868, 0.7236], ["O", 0.1355, 0.0247, 0.5548], ["O", 0.5046, 0.2453, 0.6479], ["O", 0.9601, 0.8739, 0.5743], ["O", 0.4653, 0.1344, 0.7324], ["Be", 0.4272, 0.0285, 0.605], ["O", 0.6252, 0.9793, 0.7656], ["Be", 0.231, 0.9904, 0.5942], ["O", 0.5189, 0.5818, 0.7143], ["Be", 0.1306, 0.6296, 0.8618], ["O", 0.2912, 0.3333, 0.6413], ["O", 0.6642, 0.6885, 0.7891], ["O", 0.4068, 0.9953, 0.8094], ["O", 0.124, 0.4877, 0.5987], ["O", 0.0558, 0.2924, 0.8721], ["Ti", 0.1382, 0.6023, 0.6429], ["O", 0.5341, 0.222, 0.9598], ["Be", 0.4785, 0.2294, 0.77], ["O", 0.5927, 0.6513, 0.8745], ["O", 0.0617, 0.2849, 0.6513], ["O", 0.6539, 0.1927, 0.8926], ["O", 0.5353, 0.0875, 0.5787], ["Be", 0.689, 0.9548, 0.7187], ["Be", 0.0502, 0.9277, 0.536], ["Be", 0.9262, 0.7421, 0.8905], ["Be", 0.9981, 0.2389, 0.6034], ["O", 0.1202, 0.9677, 0.6342], ["O", 0.2303, 0.5804, 0.8285], ["O", 0.6563, 0.5754, 0.573], ["O", 0.3532, 0.9056, 0.5861], ["Be", 0.7605, 0.0949, 0.8951], ["Be", 0.7939, 0.911, 0.8504], ["O", 0.307, 0.8921, 0.8785], ["O", 0.4436, 0.4662, 0.5028], ["O", 0.4208, 0.7522, 0.6589], ["Be", 0.0206, 0.0052, 0.5985], ["O", 0.7497, 0.9989, 0.5524], ["O", 0.7136, 0.0425, 0.949], ["O", 0.2534, 0.5612, 0.6874], ["O", 0.1194, 0.2755, 0.5719], ["Be", 0.1758, 0.2376, 0.8474], ["Be", 0.2869, 0.8386, 0.7317], ["O", 0.8157, 0.1375, 0.7821], ["O", 0.4204, 0.6971, 0.5651], ["O", 0.7717, 0.7679, 0.516], ["O", 0.2306, 0.76, 0.7685], ["Be", 0.0495, 0.4087, 0.5628], ["O", 0.1165, 0.1229, 0.4698], ["Be", 0.3809, 0.8766, 0.8339], ["Be", 0.7885, 0.3399, 0.6084], ["Be", 0.7687, 0.4009, 0.6927], ["Be", 0.7501, 0.411, 0.7841], ["Be", 0.9339, 0.7643, 0.6091], ["O", 0.1246, 0.1354, 0.9862], ["O", 0.4537, 0.5188, 0.6324], ["Be", 0.7104, 0.045, 0.7968], ["O", 0.1004, 0.9623, 0.8986], ["O", 0.025, 0.5189, 0.6909], ["O", 0.9948, 0.4481, 0.5122], ["Be", 0.1352, 0.2999, 0.7771], ["O", 0.413, 0.5867, 0.924], ["O", 0.8385, 0.9527, 0.7217], ["O", 0.5912, 0.4305, 0.9127], ["Be", 0.1292, 0.8307, 0.6537], ["O", 0.9579, 0.9437, 0.4968], ["Be", 0.5057, 0.6884, 0.9138], ["Be", 0.7849, 0.7091, 0.817], ["O", 0.3636, 0.3778, 0.9878], ["O", 0.2624, 0.137, 0.8646], ["O", 0.9752, 0.3201, 0.9647], ["Be", 0.9663, 0.9926, 0.8938], ["Be", 0.5552, 0.4546, 0.7367], ["O", 0.0526, 0.7557, 0.8535], ["Be", 0.9959, 0.3667, 0.6901], ["O", 0.8361, 0.366, 0.8767], ["O", 0.8944, 0.1114, 0.8788], ["Be", 0.5535, 0.6917, 0.8257], ["O", 0.4832, 0.3685, 0.767], ["O", 0.0395, 0.1014, 0.7149], ["Be", 0.1402, 0.0145, 0.6854], ["Be", 0.3167, 0.1954, 0.6441], ["O", 0.2257, 0.337, 0.8125], ["Be", 0.5828, 0.1009, 0.9335], ["Ti", 0.4883, 0.5452, 0.5732], ["Be", 0.1041, 0.8101, 0.7492], ["Be", 0.6071, 0.0096, 0.5463], ["Be", 0.8849, 0.3595, 0.527], ["O", 0.2863, 0.8158, 0.5018], ["O", 0.9794, 0.742, 0.7415], ["O", 0.6243, 0.1212, 0.4765], ["O", 0.4981, 0.0299, 0.9003], ["Be", 0.4822, 0.9936, 0.7642], ["O", 0.883, 0.3672, 0.794], ["O", 0.4001, 0.9166, 0.7272], ["O", 0.2999, 0.1209, 0.5989], ["Be", 0.7515, 0.5665, 0.6173], ["O", 0.7184, 0.224, 0.5976], ["Ti", 0.9178, 0.2443, 0.8308], ["O", 0.2125, 0.7394, 0.6217], ["Be", 0.5437, 0.1388, 0.6827], ["O", 0.8021, 0.5113, 0.9428], ["O", 0.4635, 0.0144, 0.659], ["O", 0.0092, 0.7341, 0.6529], ["O", 0.8754, 0.8795, 0.8898], ["O", 0.1274, 0.3409, 0.7274], ["Be", 0.4265, 0.366, 0.6281], ["O", 0.8466, 0.8384, 0.8071], ["O", 0.9106, 0.3544, 0.5794], ["Ti", 0.7206, 0.5109, 0.8788], ["Be", 0.9406, 0.6625, 0.6998], ["Be", 0.579, 0.2025, 0.604], ["O", 0.0411, 0.9292, 0.7814], ["O", 0.5127, 0.9335, 0.5123], ["Be", 0.4054, 0.9311, 0.9198], ["Be", 0.4175, 0.6113, 0.6739], ["O", 0.1967, 0.5531, 0.9672], ["O", 0.8288, 0.6448, 0.8612], ["O", 0.832, 0.6752, 0.5984], ["Be", 0.0933, 0.6255, 0.9356], ["O", 0.2499, 0.1221, 0.6867], ["Be", 0.3792, 0.1136, 0.8362], ["Be", 0.2854, 0.6211, 0.9331], ["O", 0.0534, 0.5361, 0.8955], ["Be", 0.1303, 0.2152, 0.6948], ["Be", 0.7466, 0.6801, 0.5574], ["O", 0.132, 0.6289, 0.4781], ["Be", 0.3565, 0.7714, 0.6117], ["O", 0.2998, 0.0031, 0.9496]]}, "structure_after_r2scan": {"lattice_angstrom": [[10.88, 0.0, 0.0], [0.0, 10.88, 0.0], [0.0, 0.0, 29.569]], "sites_fractional": [["Si", 0.0131, 0.0183, 0.4524], ["Si", 0.2318, 0.2139, 0.4608], ["Si", 0.0346, 0.5155, 0.4639], ["Si", 0.228, 0.7355, 0.461], ["Si", 0.5276, 0.0029, 0.4624], ["Si", 0.7216, 0.2255, 0.459], ["Si", 0.5108, 0.5194, 0.4576], ["Si", 0.7258, 0.7197, 0.463], ["Si", 0.1347, 0.372, 0.417], ["Si", 0.3768, 0.1091, 0.417], ["Si", 0.1221, 0.8703, 0.412], ["Si", 0.3709, 0.6301, 0.4143], ["Si", 0.617, 0.3706, 0.4146], ["Si", 0.8674, 0.1277, 0.4123], ["Si", 0.6324, 0.8686, 0.4148], ["Si", 0.8773, 0.6152, 0.4196], ["Si", 0.0007, 0.2536, 0.369], ["Si", 0.25, 0.9952, 0.3676], ["Si", 0.9933, 0.7447, 0.3688], ["Si", 0.2519, 0.4992, 0.3683], ["Si", 0.4936, 0.2445, 0.3689], ["Si", 0.7502, 0.9968, 0.3671], ["Si", 0.4994, 0.7511, 0.3682], ["Si", 0.7496, 0.4959, 0.3698], ["Si", 0.125, 0.125, 0.3219], ["Si", 0.375, 0.375, 0.3219], ["Si", 0.125, 0.625, 0.3219], ["Si", 0.375, 0.875, 0.3219], ["Si", 0.625, 0.125, 0.3219], ["Si", 0.875, 0.375, 0.3219], ["Si", 0.625, 0.625, 0.3219], ["Si", 0.875, 0.875, 0.3219], ["Si", 0.0, 0.0, 0.276], ["Si", 0.25, 0.25, 0.276], ["Si", 0.0, 0.5, 0.276], ["Si", 0.25, 0.75, 0.276], ["Si", 0.5, 0.0, 0.276], ["Si", 0.75, 0.25, 0.276], ["Si", 0.5, 0.5, 0.276], ["Si", 0.75, 0.75, 0.276], ["Si", 0.125, 0.375, 0.23], ["Si", 0.375, 0.125, 0.23], ["Si", 0.125, 0.875, 0.23], ["Si", 0.375, 0.625, 0.23], ["Si", 0.625, 0.375, 0.23], ["Si", 0.875, 0.125, 0.23], ["Si", 0.625, 0.875, 0.23], ["Si", 0.875, 0.625, 0.23], ["Si", 0.0, 0.25, 0.184], ["Si", 0.25, 0.0, 0.184], ["Si", 0.0, 0.75, 0.184], ["Si", 0.25, 0.5, 0.184], ["Si", 0.5, 0.25, 0.184], ["Si", 0.75, 0.0, 0.184], ["Si", 0.5, 0.75, 0.184], ["Si", 0.75, 0.5, 0.184], ["Si", 0.125, 0.125, 0.138], ["Si", 0.375, 0.375, 0.138], ["Si", 0.125, 0.625, 0.138], ["Si", 0.375, 0.875, 0.138], ["Si", 0.625, 0.125, 0.138], ["Si", 0.875, 0.375, 0.138], ["Si", 0.625, 0.625, 0.138], ["Si", 0.875, 0.875, 0.138], ["Si", 0.0003, 0.9983, 0.09], ["Si", 0.251, 0.2489, 0.0954], ["Si", 0.9946, 0.505, 0.0918], ["Si", 0.2477, 0.7537, 0.0894], ["Si", 0.4983, 0.0021, 0.0917], ["Si", 0.7474, 0.2556, 0.0896], ["Si", 0.5028, 0.5041, 0.0914], ["Si", 0.7467, 0.7531, 0.0913], ["Si", 0.1266, 0.3753, 0.0525], ["Si", 0.3713, 0.1279, 0.0476], ["Si", 0.1248, 0.8762, 0.0391], ["Si", 0.3814, 0.6328, 0.045], ["Si", 0.6281, 0.3882, 0.0414], ["Si", 0.8743, 0.1288, 0.0449], ["Si", 0.6252, 0.8847, 0.0443], ["Si", 0.8702, 0.63, 0.0436], ["Si", 0.028, 0.2356, 0.0057], ["Si", 0.2325, 0.0321, 0.9973], ["Si", 0.9651, 0.7753, 0.996], ["Si", 0.2679, 0.4794, 0.0086], ["Si", 0.4707, 0.2789, 0.0052], ["Si", 0.7672, 0.9907, 0.9975], ["Si", 0.5216, 0.7464, 0.9971], ["Si", 0.7314, 0.5379, 0.9917], ["O", 0.4781, 0.8023, 0.9465], ["O", 0.4979, 0.1909, 0.8238], ["Be", 0.793, 0.1045, 0.5826], ["Be", 0.2914, 0.4471, 0.8295], ["O", 0.4521, 0.3573, 0.5731], ["Be", 0.387, 0.8335, 0.5374], ["O", 0.6593, 0.43, 0.8251], ["Be", 0.9908, 0.8372, 0.8196], ["O", 0.4198, 0.4321, 0.8502], ["O", 0.7537, 0.4392, 0.6416], ["O", 0.695, 0.428, 0.7356], ["O", 0.787, 0.2905, 0.5012], ["Be", 0.1652, 0.3421, 0.618], ["Be", 0.5986, 0.2917, 0.9211], ["O", 0.1661, 0.8704, 0.7035], ["O", 0.9821, 0.7103, 0.9459], ["O", 0.686, 0.1004, 0.6935], ["Be", 0.5736, 0.0995, 0.8608], ["Be", 0.4675, 0.4824, 0.8943], ["Be", 0.5196, 0.3702, 0.8198], ["O", 0.8705, 0.8875, 0.9855], ["Be", 0.4781, 0.8639, 0.6809], ["Be", 0.1659, 0.8299, 0.8875], ["Be", 0.2115, 0.1663, 0.5571], ["O", 0.625, 0.6438, 0.9802], ["O", 0.0665, 0.1762, 0.797], ["O", 0.6184, 0.8304, 0.6977], ["Be", 0.297, 0.6806, 0.8038], ["O", 0.4233, 0.7388, 0.8185], ["O", 0.6172, 0.6184, 0.4751], ["O", 0.9279, 0.1069, 0.6005], ["Be", 0.9056, 0.8588, 0.7535], ["O", 0.8675, 0.2937, 0.6995], ["Be", 0.3947, 0.3412, 0.527], ["O", 0.1964, 0.701, 0.9098], ["Be", 0.2294, 0.0196, 0.8964], ["O", 0.7919, 0.6421, 0.6983], ["Be", 0.156, 0.47, 0.7104], ["Ti", 0.837, 0.1245, 0.7173], ["Be", 0.0495, 0.0603, 0.7666], ["Be", 0.8411, 0.8979, 0.5336], ["Ti", 0.9739, 0.3902, 0.9092], ["O", 0.2926, 0.2432, 0.5118], ["Be", 0.3733, 0.0428, 0.7021], ["O", 0.6962, 0.0086, 0.8479], ["Ti", 0.6512, 0.6806, 0.7235], ["O", 0.1335, 0.0192, 0.5544], ["O", 0.4984, 0.2375, 0.6474], ["O", 0.9582, 0.868, 0.5737], ["O", 0.4628, 0.128, 0.7324], ["Be", 0.4251, 0.0221, 0.6048], ["O", 0.6231, 0.9732, 0.7655], ["Be", 0.2286, 0.985, 0.5937], ["O", 0.5157, 0.5754, 0.7138], ["Be", 0.1305, 0.6254, 0.8616], ["O", 0.2887, 0.3281, 0.6403], ["O", 0.6625, 0.6818, 0.7889], ["O", 0.4003, 0.989, 0.8084], ["O", 0.1221, 0.4815, 0.5982], ["O", 0.057, 0.2876, 0.8709], ["Ti", 0.1358, 0.5956, 0.6425], ["O", 0.532, 0.2179, 0.9597], ["Be", 0.4765, 0.2227, 0.7705], ["O", 0.5926, 0.6482, 0.8747], ["O", 0.0596, 0.2785, 0.6507], ["O", 0.654, 0.1901, 0.8927], ["O", 0.5329, 0.0808, 0.5785], ["Be", 0.6872, 0.9488, 0.7186], ["Be", 0.0485, 0.9225, 0.535], ["Be", 0.9258, 0.738, 0.8903], ["Be", 0.9956, 0.233, 0.6026], ["O", 0.1176, 0.9616, 0.6336], ["O", 0.2293, 0.5751, 0.8281], ["O", 0.6548, 0.5685, 0.5713], ["O", 0.3507, 0.8999, 0.586], ["Be", 0.7597, 0.0914, 0.8951], ["Be", 0.7912, 0.905, 0.8501], ["O", 0.3061, 0.8876, 0.8784], ["O", 0.4437, 0.4649, 0.5034], ["O", 0.4188, 0.7464, 0.6581], ["Be", 0.018, 0.999, 0.5976], ["O", 0.747, 0.9945, 0.552], ["O", 0.7127, 0.0387, 0.9489], ["O", 0.2512, 0.5553, 0.6866], ["O", 0.1167, 0.2698, 0.5712], ["Be", 0.177, 0.232, 0.8469], ["Be", 0.2849, 0.8322, 0.7311], ["O", 0.8147, 0.1307, 0.7808], ["O", 0.4201, 0.6926, 0.5647], ["O", 0.7705, 0.7642, 0.5154], ["O", 0.2285, 0.7548, 0.7683], ["Be", 0.0475, 0.4034, 0.5619], ["O", 0.1134, 0.1225, 0.4705], ["Be", 0.3778, 0.8705, 0.8335], ["Be", 0.7856, 0.3345, 0.6079], ["Be", 0.7671, 0.3974, 0.6921], ["Be", 0.7479, 0.4064, 0.7839], ["Be", 0.9309, 0.7585, 0.608], ["O", 0.1261, 0.1351, 0.9855], ["O", 0.4519, 0.513, 0.6312], ["Be", 0.7089, 0.0398, 0.7963], ["O", 0.0993, 0.9579, 0.8991], ["O", 0.0236, 0.5114, 0.69], ["O", 0.992, 0.4454, 0.512], ["Be", 0.1382, 0.2919, 0.7763], ["O", 0.4123, 0.5833, 0.9237], ["O", 0.8359, 0.9461, 0.7211], ["O", 0.5892, 0.4264, 0.9124], ["Be", 0.1264, 0.8243, 0.6528], ["O", 0.9552, 0.9423, 0.4965], ["Be", 0.5062, 0.6847, 0.9142], ["Be", 0.7839, 0.7027, 0.8164], ["O", 0.363, 0.3751, 0.9877], ["O", 0.2625, 0.1326, 0.8653], ["O", 0.9743, 0.3171, 0.9643], ["Be", 0.965, 0.9888, 0.894], ["Be", 0.5535, 0.4488, 0.7361], ["O", 0.0524, 0.7514, 0.8531], ["Be", 0.9936, 0.3607, 0.689], ["O", 0.837, 0.363, 0.8767], ["O", 0.8939, 0.1087, 0.8788], ["Be", 0.5526, 0.6858, 0.8259], ["O", 0.4837, 0.3619, 0.7669], ["O", 0.0381, 0.0951, 0.7142], ["Be", 0.1389, 0.0087, 0.6847], ["Be", 0.3195, 0.191, 0.6436], ["O", 0.2269, 0.3313, 0.812], ["Be", 0.5816, 0.0971, 0.9336], ["Ti", 0.4864, 0.5399, 0.5714], ["Be", 0.1022, 0.8048, 0.7488], ["Be", 0.6046, 0.0055, 0.5453], ["Be", 0.8813, 0.3575, 0.5266], ["O", 0.2818, 0.8121, 0.5026], ["O", 0.9778, 0.7371, 0.7407], ["O", 0.6212, 0.1192, 0.4767], ["O", 0.4974, 0.0262, 0.8997], ["Be", 0.4796, 0.9877, 0.7641], ["O", 0.8802, 0.36, 0.7936], ["O", 0.3984, 0.9096, 0.7269], ["O", 0.2982, 0.1153, 0.5987], ["Be", 0.7482, 0.5594, 0.6149], ["O", 0.715, 0.2182, 0.598], ["Ti", 0.9189, 0.2392, 0.8306], ["O", 0.2097, 0.7332, 0.6211], ["Be", 0.5411, 0.1322, 0.6824], ["O", 0.7966, 0.5087, 0.943], ["O", 0.4617, 0.0073, 0.6587], ["O", 0.0058, 0.728, 0.6521], ["O", 0.8754, 0.8758, 0.8889], ["O", 0.1286, 0.3337, 0.7268], ["Be", 0.4236, 0.362, 0.6269], ["O", 0.8443, 0.8327, 0.8066], ["O", 0.9079, 0.349, 0.579], ["Ti", 0.7217, 0.5063, 0.8801], ["Be", 0.938, 0.6595, 0.6989], ["Be", 0.5751, 0.1968, 0.6034], ["O", 0.0387, 0.9237, 0.7809], ["O", 0.509, 0.9304, 0.5115], ["Be", 0.4048, 0.9275, 0.92], ["Be", 0.4172, 0.6054, 0.6728], ["O", 0.1953, 0.5486, 0.967], ["O", 0.8285, 0.6405, 0.8607], ["O", 0.8292, 0.6691, 0.5973], ["Be", 0.0926, 0.6212, 0.9356], ["O", 0.2489, 0.1158, 0.6862], ["Be", 0.379, 0.1057, 0.8371], ["Be", 0.2854, 0.619, 0.9337], ["O", 0.0529, 0.5324, 0.8949], ["Be", 0.1294, 0.2094, 0.694], ["Be", 0.7443, 0.6748, 0.556], ["O", 0.1293, 0.6271, 0.4785], ["Be", 0.3543, 0.7653, 0.6108], ["O", 0.299, 0.9998, 0.9497]]}, "definitions": "The barrier for holes is the channel's valence edge less the insulator's, and that for electrons is the insulator's conduction edge less the channel's. By our own rule, the glass's valence edge passes over one filled level for every 20 anions, which in oxides usually puts it 0.2 to 0.7 eV under the highest, and with nitrogen can put it further. Its conduction edge passes over up to as many empty levels that are spread over fewer than ten atoms.", "run_times": ["r²SCAN and HSE06 on the channel's crystal in our DFT code (8 atoms): 26 s on 16 vCPUs (Intel Xeon).", "melt, quench and vibrations of the glass with PET-MAD, 6 runs (143 atoms): 4,485 to 5,767 s each on 4 vCPUs (AMD EPYC).", "r²SCAN relaxation of the glass in our DFT code, 6 runs (143 atoms): 129 to 551 s each on 16 vCPUs (AMD EPYC, Intel Xeon).", "levels of the glass in our DFT code, once with HSE06 and twice with dielectric-dependent PBE0, 6 runs (143 atoms): 207 to 788 s each on 16 vCPUs (AMD EPYC, Intel Xeon).", "melt and quench of the insulator on the channel with PET-MAD, 10 runs (261 atoms): 713 to 2,781 s each on 16 vCPUs (AMD EPYC, Intel Xeon).", "r²SCAN relaxation of the stack in our DFT code, 10 runs (261 atoms): 76 to 174 s each on 16 vCPUs (AMD EPYC, Intel Xeon)."]}